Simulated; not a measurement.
{"formula": "Cu3NbTe2S2", "space_group": "Cmm2", "property": "second-order optical susceptibility", "method": {"name": "r²SCAN perturbation theory to third order, for the electrons at low frequency with the ions held", "program": "The DFT code, with our own scripts for the figures over directions", "known_error": "In our tests on CdTe, ZnGeP₂, GaAs and ZnO, whose gaps in r²SCAN are under 1.5 eV, the largest entries were 1.2, 1.2, 1.35 and 3.2 times those measured with infrared light (ZnO's by Zu et al., arXiv:2304.14532), and a smaller entry was far rougher."}, "notes": ["The response has local fields but no excitons, and keeps r²SCAN's own gap, which is about 1.2 eV on its k-mesh, though a mesh can miss the band edges.", "d is half of χ⁽²⁾, in Voigt's notation with x, y and z along a, b and c. Symmetry, and Kleinman's at low frequency, gives the entries that aren't listed, and all change sign in the inverted crystal.", "A powder's d is Kurtz and Perry's root mean square over orientations, which ignores phase matching. The largest d is a size, without its sign.", "Copper's filled 3d levels lie too high in r²SCAN, which often makes the gap far too narrow, so the electrons' response may be several times too large.", "The values leave out spin–orbit coupling.", "The remaining notes are on the crystal's structure and ground state.", "r²SCAN puts Cu's and Ag's filled d levels too high, so such a compound's gap is typically 0.6 to 1.1 eV too narrow, and can close."], "values": {"powder_d_pm_per_V": 19.4, "largest_d_with_pump_and_harmonic_polarised_alike_pm_per_V": 29.1, "light_polarised_for_that_d": "at θ = 59° from z and φ = 0° from x", "d_pm_per_V": {"d31": 28.6, "d33": -24.1, "d32": -6.93}, "refractive_indices_for_light_polarised": {"along a": 2.908, "along b": 2.702, "along c": 2.692}, "miller_ratio_pm_per_V": 0.066}, "structure": {"cell": {"a": 7.96, "b": 8.292, "c": 5.693}, "sites": [["Cu", "2a", 0, 0, 0], ["Cu", "4c", 0.25, 0.25, 0.467], ["Nb", "2a", 0, 0, 0.4872], ["Te", "4d", 0.2726, 0, 0.7507], ["S", "4e", 0, 0.2266, 0.2506]], "relaxed_in": "r²SCAN", "starting_structure": "a calculated one, made by putting other elements into a structure from the Materials Project or the Crystallography Open Database and relaxing it with the learned potential PET-OMat"}, "ground_state": {"method": "r²SCAN", "program": "dft", "energy_above_hull_meV_per_atom": 15, "magnetic_order": "none"}, "notes_on_the_results": {"notes": ["Miller's ratio is the powder's d over the cube of the mean linear susceptibility. The run bounds its own numerical error at 0.03 pm/V in an entry of d."]}, "run_times": {"this_property": ["r²SCAN DFPT Raman tensors and χ⁽²⁾ with their ground state (8 atoms, 4×4×4 k-mesh, 7×7×7 k-mesh for the density and further k-points of its own for the field's response): 3.1 min on 16 vCPUs (Intel Xeon)."]}}